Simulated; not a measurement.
{"material": "amorphous SiO₂/largely crystalline HfO₂ with an oxide layer of 75% Gd and 25% In", "family": "dipole layers between amorphous silica and largely crystalline hafnia", "design": {"dopant": "Gd", "codopant": "In", "share": 25}, "added_cations_1e14_per_cm2": {"Gd": 5.44, "In": 1.81}, "method": "Learned potentials made this structure. NEP89 quenched the two films, and PET-MAD relaxed them, and then, with every mass set to 25 u, melted the middle of the stack at 5000 K, held it at 3200 K for 4.5 ps, cooled it to 1400 K in 9 ps and then to 100 K, and relaxed it. r²SCAN in VASP at 420 eV (PAW, Γ point, dipole correction) then relaxed it for up to 12 steps, towards 0.12 eV/Å. Atoms tagged 0 stayed where the potentials put them, and those tagged 2 moved as one body. A threshold shift is the vacuum step of a blank, which is the same stack with a layer of HfO₂, less this stack's. The learned potential is poor for open 4f shells, so it melted Y in place of Gd, and only the DFT relaxation tells the two apart. There Gd is trivalent, with its 4f electrons held in the core, so their levels are left out of the gap. Our DFT code has no PAW file of Eu, Gd or Yb with 4f in the core, so VASP calculated these cells. The undoped ones are our DFT code's.", "check_against_measurements": "This method missed its check: for six elements, differences between mean shifts were 0.32 V off, where 0.25 was allowed and predicting no change gives 0.44. That supports a large change's direction, and not its size. The other quantities are unchecked. Measured with Gd alone, in other stacks: about −0.35 V from a cap of unknown dose, though +0.11 V without the gate's silicon overlayer (Caraveo-Frescas et al., Applied Physics Letters, 2012). No measured shift was compared for In.", "limits": "There is no silicon channel, gate metal or fixed charge, and the layer was put at the interface by hand. The potentials have no explicit long-range electrostatics. PET-MAD's energies favour large dipoles more than r²SCAN's do, so it probably exaggerates differences between layers. The slab's free faces can set its gap. The melt's height is fixed by an assumed volume for each oxide, which the added thickness mostly repeats.", "note": "This is one small glass. Its step scatters from glass to glass by 0.6 to 1.2 V, depending on the layer, so only the mean of many is a prediction. A state's shares are of its weight inside VASP's PAW spheres, and another division would give other shares.", "zero_of_the_shifts": "The blank only adds HfO₂ to HfO₂, which should shift nothing, yet its vacuum step lies 0.26 ± 0.05 V from that of the stack with no layer, for an unknown cause. So the zero of these shifts is unsure by about that much, and those from the blank were mostly more negative than the measured ones.", "threshold_shift_of_all_cells_V": {"mean": -0.324, "standard_error": 0.075, "cells": 127, "mean_from_the_stack_with_no_layer": -0.064}, "r2SCAN": {"vacuum_step_hafnia_less_silica_eV": -0.942, "slab_gap_eV": 3.333, "highest_filled_state_shares": {"Si": 0.0, "O": 0.95, "Hf": 0.05, "Gd": 0.0, "In": 0.0}, "lowest_empty_state_shares": {"Si": 0.01, "O": 0.38, "Hf": 0.15, "Gd": 0.1, "In": 0.36}, "threshold_shift_V": -0.602, "largest_force_left_eV_per_angstrom": 0.378, "dopants": {"Gd": {"effective_coordination_number": 4.72, "oxygen_bond_angstrom": 2.273, "share_of_its_oxygens_on_Si": 0.57, "share_of_its_oxygens_on_Hf": 0.43}, "In": {"effective_coordination_number": 4.26, "oxygen_bond_angstrom": 2.08, "share_of_its_oxygens_on_Si": 0.38, "share_of_its_oxygens_on_Hf": 0.62}}, "Si_O_Si_bridges": 41, "oxygens_on_one_Si": 14, "O_O_bonds": 0}, "structure_from_the_learned_potentials": {"cell_angstrom": [10.5, 10.5, 29.0], "elements": "Si O Si Si Si O O O O Si O O Si O O O O O Si O O Si O O Si Si O Si O Si O O O O Si O O Si O Si O O O Si Si O Si Si Si O Si O O O Si O O O O O O O O Si O O O O O Si O O Hf O Hf O O O O O O Hf O O O Hf Hf O Hf O O Hf Hf Hf O O Hf O Hf O O Hf Hf Hf O Hf O O O Hf O O Hf Hf Hf O O O O O O Hf O O Hf O O O O O O O O O O Hf O O Hf Hf O O O O Gd Gd O O Gd In O O O O In O Gd O O O O Gd O Gd", "tags": "00001001110001000001110011011001110110111000011011000011100110111100100022121212221221212222211121112112212222112212212112211122222111111211111111111111111111111111", "positions_angstrom": [[8.664, 9.329, 6.12], [10.185, 8.838, 6.06], [7.684, 6.596, 5.974], [7.259, 2.282, 8.399], [7.635, 8.681, 11.546], [2.057, 10.131, 6.042], [5.978, 1.662, 7.606], [2.301, 5.925, 11.206], [9.747, 4.639, 15.307], [2.716, 2.305, 9.014], [9.453, 3.037, 5.127], [3.985, 9.291, 7.517], [4.941, 5.082, 6.147], [10.16, 10.244, 9.509], [10.035, 4.465, 7.376], [1.264, 8.725, 8.105], [8.048, 9.364, 7.64], [1.68, 3.224, 8.173], [7.469, 8.053, 8.44], [3.822, 0.143, 12.096], [3.707, 7.375, 9.611], [2.341, 0.39, 11.404], [6.226, 5.941, 5.63], [8.746, 0.332, 5.51], [5.142, 4.331, 9.056], [3.809, 6.403, 10.909], [8.416, 2.32, 7.284], [9.094, 0.632, 10.404], [4.068, 3.163, 9.227], [5.539, 1.998, 6.06], [4.389, 0.881, 5.79], [10.344, 5.791, 12.238], [0.349, 7.621, 10.314], [7.912, 1.279, 9.487], [3.386, 0.126, 6.831], [2.309, 1.747, 10.48], [0.4, 5.021, 9.759], [2.026, 5.938, 5.994], [9.682, 1.771, 11.358], [5.245, 10.452, 11.241], [6.648, 3.648, 9.147], [6.88, 1.986, 5.137], [7.811, 8.13, 5.372], [4.512, 8.522, 8.818], [0.859, 4.606, 8.29], [0.664, 9.671, 15.622], [8.016, 9.113, 15.285], [1.22, 8.806, 6.484], [0.676, 6.125, 10.932], [4.911, 5.17, 10.468], [9.922, 4.499, 5.747], [8.8, 5.603, 5.351], [1.813, 5.718, 7.595], [5.887, 7.891, 8.299], [9.05, 3.439, 16.158], [8.588, 9.809, 16.677], [5.874, 1.417, 11.241], [4.932, 5.23, 7.75], [3.539, 5.602, 5.528], [1.972, 9.61, 10.508], [1.489, 0.59, 12.744], [0.9, 5.006, 5.23], [4.809, 9.789, 9.821], [0.751, 9.029, 9.606], [7.787, 8.116, 9.999], [6.18, 9.324, 11.916], [4.967, 3.49, 5.836], [1.839, 7.519, 5.741], [8.616, 10.003, 11.502], [8.409, 1.913, 5.713], [7.998, 6.759, 7.588], [3.024, 1.074, 8.074], [6.24, 5.26, 22.348], [7.352, 3.51, 22.057], [1.641, 0.086, 19.213], [10.073, 0.008, 21.86], [0.679, 5.38, 20.165], [7.683, 1.761, 23.871], [3.563, 8.788, 15.21], [4.874, 1.758, 23.823], [10.072, 3.503, 21.855], [3.576, 0.008, 23.446], [1.718, 1.267, 17.488], [2.104, 0.007, 22.054], [7.354, 0.012, 22.058], [1.691, 6.94, 19.42], [0.988, 1.757, 22.336], [6.468, 5.425, 20.27], [0.99, 8.758, 22.339], [2.432, 8.759, 23.869], [2.431, 1.76, 23.862], [8.828, 3.508, 23.444], [0.99, 5.256, 22.337], [8.355, 6.406, 19.98], [5.859, 8.754, 20.242], [6.212, 1.847, 20.212], [6.241, 8.762, 22.346], [0.964, 1.865, 14.946], [5.243, 0.214, 19.821], [0.922, 1.799, 20.148], [4.824, 0.01, 21.863], [5.306, 6.97, 19.48], [0.024, 0.869, 16.456], [8.827, 0.01, 23.446], [7.685, 5.259, 23.873], [4.758, 9.603, 16.691], [10.126, 1.759, 23.816], [4.874, 5.259, 23.822], [2.102, 7.008, 22.055], [6.238, 1.761, 22.346], [4.178, 0.99, 16.23], [8.322, 7.466, 15.332], [3.577, 7.007, 23.447], [3.574, 3.508, 23.446], [0.228, 3.521, 19.374], [10.071, 7.007, 21.856], [4.874, 8.757, 23.819], [2.127, 6.524, 15.101], [2.431, 5.258, 23.868], [3.201, 3.5, 15.896], [1.363, 8.767, 20.169], [8.83, 7.008, 23.447], [7.684, 8.764, 23.873], [8.288, 1.633, 18.687], [8.372, 10.056, 18.605], [4.599, 2.851, 13.63], [4.823, 7.008, 21.862], [10.126, 5.256, 23.812], [4.823, 3.508, 21.864], [2.103, 3.51, 22.051], [10.126, 8.753, 23.815], [10.196, 3.203, 17.354], [8.73, 8.309, 19.56], [3.485, 6.325, 19.429], [3.557, 0.962, 19.217], [1.829, 8.26, 16.246], [6.202, 10.269, 18.122], [7.352, 7.011, 22.063], [7.141, 3.204, 18.848], [3.387, 2.52, 17.648], [1.092, 6.779, 17.528], [2.748, 9.197, 17.79], [8.799, 4.447, 19.376], [7.584, 3.809, 16.783], [3.011, 1.483, 14.344], [1.366, 4.751, 16.242], [5.31, 3.203, 17.869], [7.118, 4.186, 13.601], [8.688, 5.845, 13.586], [3.937, 6.972, 14.182], [10.344, 10.377, 18.37], [7.907, 7.478, 12.523], [7.195, 6.583, 18.354], [4.456, 6.947, 12.261], [6.619, 6.944, 16.434], [5.338, 5.859, 15.259], [5.891, 3.359, 12.038], [1.985, 3.881, 18.319], [6.358, 9.065, 15.525], [8.971, 1.971, 15.455], [8.636, 9.953, 14.116], [9.896, 1.025, 13.349], [5.017, 7.74, 17.606], [5.618, 3.716, 15.396]]}, "structure_after_r2SCAN": {"cell_angstrom": [10.5, 10.5, 29.0], "elements": "Si O Si Si Si O O O O Si O O Si O O O O O Si O O Si O O Si Si O Si O Si O O O O Si O O Si O Si O O O Si Si O Si Si Si O Si O O O Si O O O O O O O O Si O O O O O Si O O Hf O Hf O O O O O O Hf O O O Hf Hf O Hf O O Hf Hf Hf O O Hf O Hf O O Hf Hf Hf O Hf O O O Hf O O Hf Hf Hf O O O O O O Hf O O Hf O O O O O O O O O O Hf O O Hf Hf O O O O Gd Gd O O Gd In O O O O In O Gd O O O O Gd O Gd", "tags": "00001001110001000001110011011001110110111000011011000011100110111100100022121212221221212222211121112112212222112212212112211122222111111211111111111111111111111111", "positions_angstrom": [[8.664, 9.329, 6.12], [10.185, 8.838, 6.06], [7.684, 6.596, 5.974], [7.259, 2.282, 8.399], [7.653, 8.719, 11.53], [2.057, 10.131, 6.042], [5.978, 1.662, 7.606], [2.364, 5.86, 11.16], [9.883, 4.764, 15.33], [2.729, 2.316, 9.007], [9.453, 3.037, 5.127], [3.985, 9.291, 7.517], [4.941, 5.082, 6.147], [10.158, 10.215, 9.497], [10.035, 4.465, 7.376], [1.264, 8.725, 8.105], [8.048, 9.364, 7.64], [1.68, 3.224, 8.173], [7.469, 8.053, 8.44], [3.857, 0.176, 12.074], [3.7, 7.382, 9.601], [2.368, 0.432, 11.408], [6.226, 5.941, 5.63], [8.746, 0.332, 5.51], [5.153, 4.332, 9.046], [3.851, 6.403, 10.891], [8.416, 2.32, 7.284], [9.11, 0.641, 10.367], [4.082, 3.168, 9.227], [5.539, 1.998, 6.06], [4.389, 0.881, 5.79], [10.466, 5.782, 12.268], [0.422, 7.625, 10.349], [7.913, 1.266, 9.459], [3.386, 0.126, 6.831], [2.323, 1.778, 10.475], [0.396, 5.039, 9.752], [2.026, 5.938, 5.994], [9.735, 1.828, 11.236], [5.275, 10.468, 11.226], [6.662, 3.655, 9.13], [6.88, 1.986, 5.137], [7.811, 8.13, 5.372], [4.512, 8.522, 8.818], [0.859, 4.606, 8.29], [0.978, 9.852, 15.609], [8.293, 9.287, 15.247], [1.22, 8.806, 6.484], [0.746, 6.117, 10.928], [4.96, 5.193, 10.441], [9.922, 4.499, 5.747], [8.8, 5.603, 5.351], [1.813, 5.718, 7.595], [5.887, 7.891, 8.299], [9.211, 3.554, 16.186], [8.838, 10.004, 16.639], [5.934, 1.421, 11.256], [4.932, 5.23, 7.75], [3.539, 5.602, 5.528], [1.983, 9.656, 10.509], [1.54, 0.656, 12.753], [0.9, 5.006, 5.23], [4.836, 9.793, 9.812], [0.777, 9.032, 9.614], [7.793, 8.114, 9.998], [6.186, 9.328, 11.921], [4.967, 3.49, 5.836], [1.839, 7.519, 5.741], [8.587, 10.06, 11.471], [8.409, 1.913, 5.713], [7.998, 6.759, 7.588], [3.024, 1.074, 8.074], [6.413, 5.371, 22.221], [7.525, 3.621, 21.931], [1.859, 0.218, 19.124], [10.246, 0.118, 21.733], [0.923, 5.482, 20.09], [7.856, 1.872, 23.745], [3.82, 8.969, 15.139], [5.047, 1.868, 23.697], [10.245, 3.614, 21.729], [3.749, 0.118, 23.32], [1.963, 1.386, 17.395], [2.277, 0.117, 21.928], [7.527, 0.123, 21.932], [1.912, 7.044, 19.365], [1.162, 1.868, 22.21], [6.647, 5.509, 20.149], [1.163, 8.868, 22.213], [2.605, 8.869, 23.743], [2.604, 1.871, 23.736], [9.001, 3.618, 23.318], [1.163, 5.367, 22.211], [8.545, 6.592, 19.898], [6.023, 8.858, 20.138], [6.371, 1.947, 20.13], [6.414, 8.872, 22.219], [1.128, 2.109, 14.927], [5.417, 0.326, 19.724], [1.138, 1.919, 20.061], [4.997, 0.121, 21.737], [5.507, 7.083, 19.353], [0.235, 1.019, 16.408], [9.0, 0.12, 23.32], [7.858, 5.369, 23.747], [5.026, 9.776, 16.609], [10.299, 1.869, 23.69], [5.048, 5.37, 23.696], [2.275, 7.118, 21.929], [6.411, 1.871, 22.22], [4.467, 1.171, 16.214], [8.6, 7.646, 15.307], [3.75, 7.117, 23.321], [3.747, 3.618, 23.32], [0.39, 3.64, 19.335], [10.244, 7.117, 21.729], [5.047, 8.868, 23.693], [2.41, 6.665, 15.112], [2.604, 5.368, 23.742], [3.428, 3.634, 15.887], [1.573, 8.888, 20.056], [9.003, 7.119, 23.321], [7.857, 8.875, 23.747], [8.478, 1.836, 18.737], [8.585, 10.267, 18.565], [4.685, 2.952, 13.587], [4.996, 7.119, 21.736], [10.299, 5.366, 23.686], [4.996, 3.618, 21.738], [2.276, 3.62, 21.925], [10.299, 8.864, 23.689], [10.372, 3.273, 17.346], [8.908, 8.497, 19.484], [3.7, 6.436, 19.279], [3.749, 1.126, 19.173], [2.102, 8.411, 16.222], [6.441, 10.411, 18.058], [7.525, 7.122, 21.936], [7.304, 3.412, 18.873], [3.58, 2.674, 17.648], [1.309, 6.965, 17.49], [3.037, 9.376, 17.722], [9.024, 4.661, 19.322], [7.76, 3.939, 16.832], [3.155, 1.522, 14.349], [1.557, 4.861, 16.177], [5.485, 3.377, 17.892], [7.313, 4.135, 13.563], [8.792, 5.899, 13.575], [4.204, 7.116, 14.172], [10.547, 10.592, 18.326], [7.966, 7.548, 12.531], [7.394, 6.732, 18.287], [4.506, 6.986, 12.214], [6.872, 7.111, 16.358], [5.657, 5.971, 15.148], [5.99, 3.427, 11.989], [2.147, 3.993, 18.267], [6.631, 9.258, 15.447], [9.115, 2.102, 15.46], [8.941, 10.109, 14.076], [9.995, 1.345, 13.324], [5.243, 7.888, 17.491], [5.781, 3.758, 15.391]]}, "run_times": ["melt and quench of 2 cells with the learned potential PET-MAD, 64 runs (164 atoms): 2,525 to 8,018 s each on 4 vCPUs (AMD EPYC, Intel Xeon).", "r²SCAN relaxation in VASP, 128 runs (164 atoms): 1,011 to 12,956 s each on 16 vCPUs (AMD EPYC, Intel Xeon).", "HSE06 single point in VASP, 4 runs (164 atoms): 1,352 to 2,880 s each on 16 vCPUs (AMD EPYC)."]}